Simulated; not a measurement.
{"material": "amorphous La₀.₉Al₀.₁O₁.₅ on 3C-SiC", "family": "amorphous insulators on silicon, germanium and other cubic channels", "design": {"channel": "3C-SiC", "host": "La", "guest": "Al", "share": 0.1, "nitrogen": 0}, "what": "one periodic stack of amorphous La₀.₉Al₀.₁O₁.₅ and 3C-SiC(001), with two interfaces", "formula": "Al3La27C60O65Si70", "method": "A stack is periodic, with two abrupt interfaces on 3C-SiC(001), and has no native oxide, interlayer, hydrogen or fixed charge. Both of the channel's faces end in Si. The insulator has just enough extra anions to take the electrons of the faces' cut bonds. The insulator was melted and quenched between the faces by the learned potential PET-MAD, with every mass set to 25 u, under restraints that keep the channel whole, its back bonds free of anions, the anions apart and the film unpolarised. Then r²SCAN relaxed it for up to about eight steps at one k-point, with the channel's inner planes held, and lined up the two sides by the potentials at their atoms. The insulator's edges are medians over 6 cells of the glass alone, which PET-MAD quenched and r²SCAN relaxed. They are from PBE0 with 1/ε∞ of exact exchange, in one snapshot of PET-MAD's zero-point and 300 K vibrations. The channel's edges are HSE06's at r²SCAN's lattice, with the valence edge raised as spin–orbit coupling raises r²SCAN's. The code is our DFT code, but for the channel's lattice and spin–orbit shift and the glass's ε∞, which are VASP's.", "check_against_measurements": {"summary": "This method failed its check, against internal photoemission from one group on 12 channels and photoemission from seven groups on silicon. Between channels, a change in the insulator's conduction edge over the channel's valence edge was 0.68 eV off (root mean square), where 0.5 was allowed and predicting no change gives 0.70. A change of insulator was 0.69 eV off for electrons, against 0.64, and 0.87 for holes, against 0.92. Without silica, both were about twice as far off as predicting no change. Against internal photoemission, the conduction edges of insulators other than silica lay 0.5 eV too low on silicon, on average, and 0.5 eV too high on germanium. Barriers for holes were 0.7 eV too high on average, and Al₂O₃'s and HfO₂'s on silicon 0.9 to 2.3 eV too high. Nine of the alloy channels weren't compared, SiGe among them. The channel's gap, which the barrier for electrons subtracts, is unchecked, as are the density, the permittivity and the bonds.", "properties": {}}, "caveats": ["The potential feels no long-range field, and it sets where the ions near the interface end up, and so the interface's dipole. Melting eight pairs again in r²SCAN moved their mean barriers by up to 0.7 eV, and the standard errors leave that out.", "A stack has a gap if r²SCAN gives it over 0.3 eV at its one k-point. The others are averaged in, and the mean is unsound if they are the majority.", "By our own rule, a cell is partly crystallised if its cations' strongest Bragg peak is over half a perfect crystal's. Glassy ones have 0.15 to 0.4 of it, and some lie between.", "The hybrid's gaps of these glasses can miss those of real films by about 2 eV either way. Silica's is 9.9 eV against a measured 8.9 (Afanas'ev and Stesmans, 2000)."], "this_stack": {"electron_barrier_ev": 2.505, "hole_barrier_ev": 0.553, "r2scan_gap_at_one_k_point_ev": 2.451}, "mean_of_all_stacks": {"electron_barrier_ev": 2.943, "hole_barrier_ev": 0.115, "percent_with_a_gap": 100.0}, "partly_crystallised": false, "strongest_bragg_peak_of_the_cations": 0.416, "mean_atom_of_the_channel_faces": {"bonds_to_insulator_anions": 2.05, "bonds_to_insulator_cations": 0.0, "bonds_along_the_face": 0.0, "share_with_under_four_bonds": 0.0}, "largest_force_left_ev_angstrom": 0.147, "quench_ps": 13.8, "structure_from_learned_potential": {"lattice_angstrom": [[8.708, 4.354, 0.0], [-4.354, 8.708, 0.0], [0.0, 0.0, 31.661]], "sites_fractional": [["Si", 0.0043, 0.0018, 0.4098], ["Si", 0.2965, 0.0984, 0.4107], ["Si", 0.1656, 0.3863, 0.4166], ["Si", 0.5213, 0.505, 0.4177], ["Si", 0.4372, 0.8108, 0.4189], ["Si", 0.7209, 0.9066, 0.4085], ["Si", 0.5938, 0.1985, 0.4096], ["Si", 0.8738, 0.2933, 0.4063], ["Si", 0.7981, 0.5996, 0.4053], ["Si", 0.0723, 0.7003, 0.419], ["C", 0.2431, 0.2517, 0.3798], ["C", 0.3554, 0.9465, 0.3809], ["C", 0.4561, 0.652, 0.3829], ["C", 0.5457, 0.3535, 0.3794], ["C", 0.6519, 0.0522, 0.3767], ["C", 0.7547, 0.7537, 0.3749], ["C", 0.8427, 0.4472, 0.3742], ["C", 0.9457, 0.1474, 0.3762], ["C", 0.0523, 0.8474, 0.3793], ["C", 0.1461, 0.5501, 0.3843], ["Si", 0.0979, 0.1998, 0.3429], ["Si", 0.2037, 0.8961, 0.345], ["Si", 0.3008, 0.6008, 0.3475], ["Si", 0.3957, 0.3031, 0.3445], ["Si", 0.5001, 0.9992, 0.3434], ["Si", 0.5993, 0.7008, 0.3435], ["Si", 0.6931, 0.399, 0.3419], ["Si", 0.7987, 0.0993, 0.3416], ["Si", 0.9047, 0.801, 0.3423], ["Si", 0.0005, 0.4999, 0.3437], ["C", 0.15, 0.05, 0.3094], ["C", 0.45, 0.15, 0.3094], ["C", 0.35, 0.45, 0.3094], ["C", 0.65, 0.55, 0.3094], ["C", 0.55, 0.85, 0.3094], ["C", 0.85, 0.95, 0.3094], ["C", 0.75, 0.25, 0.3094], ["C", 0.05, 0.35, 0.3094], ["C", 0.95, 0.65, 0.3094], ["C", 0.25, 0.75, 0.3094], ["Si", 0.0, 0.0, 0.275], ["Si", 0.3, 0.1, 0.275], ["Si", 0.2, 0.4, 0.275], ["Si", 0.5, 0.5, 0.275], ["Si", 0.4, 0.8, 0.275], ["Si", 0.7, 0.9, 0.275], ["Si", 0.6, 0.2, 0.275], ["Si", 0.9, 0.3, 0.275], ["Si", 0.8, 0.6, 0.275], ["Si", 0.1, 0.7, 0.275], ["C", 0.25, 0.25, 0.2407], ["C", 0.35, 0.95, 0.2407], ["C", 0.45, 0.65, 0.2407], ["C", 0.55, 0.35, 0.2407], ["C", 0.65, 0.05, 0.2407], ["C", 0.75, 0.75, 0.2407], ["C", 0.85, 0.45, 0.2407], ["C", 0.95, 0.15, 0.2407], ["C", 0.05, 0.85, 0.2407], ["C", 0.15, 0.55, 0.2407], ["Si", 0.1, 0.2, 0.2063], ["Si", 0.2, 0.9, 0.2063], ["Si", 0.3, 0.6, 0.2063], ["Si", 0.4, 0.3, 0.2063], ["Si", 0.5, 1.0, 0.2063], ["Si", 0.6, 0.7, 0.2063], ["Si", 0.7, 0.4, 0.2063], ["Si", 0.8, 0.1, 0.2063], ["Si", 0.9, 0.8, 0.2063], ["Si", 1.0, 0.5, 0.2063], ["C", 0.15, 0.05, 0.1719], ["C", 0.45, 0.15, 0.1719], ["C", 0.35, 0.45, 0.1719], ["C", 0.65, 0.55, 0.1719], ["C", 0.55, 0.85, 0.1719], ["C", 0.85, 0.95, 0.1719], ["C", 0.75, 0.25, 0.1719], ["C", 0.05, 0.35, 0.1719], ["C", 0.95, 0.65, 0.1719], ["C", 0.25, 0.75, 0.1719], ["Si", 0.0, 0.0, 0.1375], ["Si", 0.3, 0.1, 0.1375], ["Si", 0.2, 0.4, 0.1375], ["Si", 0.5, 0.5, 0.1375], ["Si", 0.4, 0.8, 0.1375], ["Si", 0.7, 0.9, 0.1375], ["Si", 0.6, 0.2, 0.1375], ["Si", 0.9, 0.3, 0.1375], ["Si", 0.8, 0.6, 0.1375], ["Si", 0.1, 0.7, 0.1375], ["C", 0.25, 0.25, 0.1031], ["C", 0.35, 0.95, 0.1031], ["C", 0.45, 0.65, 0.1031], ["C", 0.55, 0.35, 0.1031], ["C", 0.65, 0.05, 0.1031], ["C", 0.75, 0.75, 0.1031], ["C", 0.85, 0.45, 0.1031], ["C", 0.95, 0.15, 0.1031], ["C", 0.05, 0.85, 0.1031], ["C", 0.15, 0.55, 0.1031], ["Si", 0.0958, 0.1995, 0.0668], ["Si", 0.2032, 0.9025, 0.0665], ["Si", 0.3034, 0.5991, 0.0704], ["Si", 0.3997, 0.2963, 0.0701], ["Si", 0.4961, 0.9981, 0.0673], ["Si", 0.5982, 0.7008, 0.0694], ["Si", 0.702, 0.3974, 0.0698], ["Si", 0.8032, 0.1015, 0.068], ["Si", 0.9001, 0.8024, 0.0704], ["Si", 0.9982, 0.5004, 0.0706], ["C", 0.1463, 0.0517, 0.0272], ["C", 0.445, 0.15, 0.0331], ["C", 0.3511, 0.4474, 0.0372], ["C", 0.65, 0.5487, 0.0367], ["C", 0.548, 0.8458, 0.0309], ["C", 0.852, 0.9479, 0.0344], ["C", 0.7535, 0.2525, 0.0323], ["C", 0.0428, 0.3563, 0.0343], ["C", 0.9505, 0.652, 0.0371], ["C", 0.2616, 0.7464, 0.0337], ["Si", 0.9963, 0.9696, 0.9946], ["Si", 0.2933, 0.1314, 0.994], ["Si", 0.1961, 0.4106, 0.0051], ["Si", 0.5063, 0.4786, 0.0048], ["Si", 0.4117, 0.7672, 0.9941], ["Si", 0.7023, 0.9051, 0.0009], ["Si", 0.6, 0.1954, 0.0018], ["Si", 0.8937, 0.3304, 0.996], ["Si", 0.7954, 0.6123, 0.0054], ["Si", 0.108, 0.6886, 0.0061], ["O", 0.8213, 0.231, 0.7506], ["O", 0.0601, 0.742, 0.8081], ["O", 0.3503, 0.9105, 0.7138], ["La", 0.467, 0.0975, 0.6742], ["O", 0.6364, 0.4672, 0.7755], ["O", 0.8084, 0.6315, 0.8575], ["O", 0.1029, 0.6065, 0.8882], ["La", 0.2802, 0.8088, 0.7791], ["O", 0.1766, 0.7392, 0.5591], ["La", 0.4407, 0.4892, 0.6068], ["O", 0.4463, 0.1501, 0.4363], ["O", 0.9538, 0.2666, 0.8383], ["O", 0.9587, 0.9376, 0.8724], ["La", 0.1706, 0.2035, 0.6089], ["O", 0.9609, 0.5816, 0.6537], ["O", 0.2195, 0.408, 0.5585], ["O", 0.4741, 0.665, 0.551], ["O", 0.7372, 0.2474, 0.4353], ["O", 0.1549, 0.552, 0.9779], ["O", 0.3737, 0.2904, 0.6419], ["O", 0.5526, 0.3409, 0.9765], ["La", 0.8692, 0.1834, 0.6735], ["O", 0.862, 0.9529, 0.4356], ["O", 0.7238, 0.6896, 0.6839], ["O", 0.2221, 0.3833, 0.4643], ["O", 0.4984, 0.1734, 0.7499], ["O", 0.1712, 0.3835, 0.7745], ["O", 0.8884, 0.1117, 0.5256], ["La", 0.8556, 0.1436, 0.8934], ["O", 0.5283, 0.0808, 0.5456], ["O", 0.0663, 0.8179, 0.9765], ["Al", 0.7815, 0.5397, 0.6574], ["O", 0.1083, 0.7457, 0.7236], ["O", 0.2977, 0.011, 0.6269], ["La", 0.7714, 0.8584, 0.6262], ["La", 0.4279, 0.9865, 0.8906], ["O", 0.3391, 0.0704, 0.95], ["La", 0.6698, 0.062, 0.7864], ["O", 0.1211, 0.7461, 0.4649], ["O", 0.7416, 0.3991, 0.6892], ["O", 0.1468, 0.0569, 0.4365], ["Al", 0.7713, 0.4063, 0.7443], ["O", 0.1755, 0.0042, 0.8114], ["O", 0.625, 0.8232, 0.7689], ["O", 0.6731, 0.5588, 0.4364], ["La", 0.019, 0.9072, 0.5361], ["O", 0.9309, 0.2545, 0.9537], ["O", 0.9133, 0.9915, 0.9514], ["O", 0.9116, 0.5193, 0.754], ["O", 0.6277, 0.0694, 0.8609], ["La", 0.2849, 0.6115, 0.5034], ["O", 0.8416, 0.4847, 0.9756], ["La", 0.6056, 0.651, 0.8226], ["O", 0.8742, 0.4316, 0.5326], ["O", 0.5913, 0.8625, 0.4367], ["La", 0.0096, 0.5529, 0.5837], ["O", 0.0055, 0.339, 0.4343], ["O", 0.1015, 0.1481, 0.692], ["O", 0.5341, 0.8576, 0.635], ["O", 0.2044, 0.1075, 0.5381], ["O", 0.7516, 0.7538, 0.9763], ["La", 0.4115, 0.377, 0.7826], ["O", 0.6877, 0.1034, 0.6339], ["O", 0.3597, 0.5958, 0.7506], ["La", 0.8687, 0.7664, 0.7419], ["La", 0.0022, 0.5034, 0.8264], ["O", 0.4589, 0.4705, 0.4629], ["Al", 0.0222, 0.9106, 0.8225], ["La", 0.4895, 0.7229, 0.697], ["La", 0.4021, 0.2425, 0.5124], ["La", 0.4028, 0.8944, 0.5722], ["O", 0.694, 0.5322, 0.6089], ["O", 0.8821, 0.933, 0.689], ["O", 0.4606, 0.6078, 0.9754], ["La", 0.151, 0.5264, 0.707], ["O", 0.2426, 0.2845, 0.9757], ["O", 0.3861, 0.8169, 0.9461], ["O", 0.558, 0.3762, 0.5464], ["O", 0.6462, 0.0498, 0.9752], ["O", 0.8547, 0.7368, 0.5592], ["La", 0.6858, 0.5824, 0.5266], ["La", 0.3265, 0.607, 0.9007], ["O", 0.3128, 0.6089, 0.6579], ["O", 0.9006, 0.9727, 0.7861], ["La", 0.0534, 0.1775, 0.7724], ["O", 0.409, 0.7852, 0.8535], ["La", 0.7319, 0.2219, 0.569], ["O", 0.9496, 0.3001, 0.6107], ["O", 0.924, 0.6369, 0.4354], ["La", 0.9245, 0.7466, 0.91], ["O", 0.4346, 0.4902, 0.8481], ["La", 0.0366, 0.2766, 0.5094], ["O", 0.9939, 0.9745, 0.6075], ["O", 0.3739, 0.7859, 0.4639], ["La", 0.1287, 0.9101, 0.6696]]}, "structure_after_r2scan": {"lattice_angstrom": [[8.708, 4.354, 0.0], [-4.354, 8.708, 0.0], [0.0, 0.0, 31.661]], "sites_fractional": [["Si", 0.0051, 0.0014, 0.4098], ["Si", 0.298, 0.0987, 0.4108], ["Si", 0.1676, 0.3868, 0.417], ["Si", 0.5229, 0.5047, 0.4178], ["Si", 0.4371, 0.8128, 0.419], ["Si", 0.7214, 0.9063, 0.4084], ["Si", 0.5949, 0.1987, 0.4093], ["Si", 0.8761, 0.2936, 0.4068], ["Si", 0.7989, 0.6002, 0.4053], ["Si", 0.0747, 0.6982, 0.4192], ["C", 0.2441, 0.2518, 0.3798], ["C", 0.3563, 0.9475, 0.3805], ["C", 0.456, 0.6524, 0.3831], ["C", 0.5468, 0.3535, 0.3791], ["C", 0.6527, 0.0521, 0.3765], ["C", 0.755, 0.7537, 0.3747], ["C", 0.8437, 0.4471, 0.3743], ["C", 0.9466, 0.1475, 0.3762], ["C", 0.0533, 0.8468, 0.3794], ["C", 0.1464, 0.5491, 0.3839], ["Si", 0.0986, 0.2001, 0.3433], ["Si", 0.2042, 0.8963, 0.3453], ["Si", 0.301, 0.6007, 0.3479], ["Si", 0.3962, 0.3032, 0.3448], ["Si", 0.5007, 0.9994, 0.3437], ["Si", 0.5994, 0.701, 0.344], ["Si", 0.6942, 0.3993, 0.3422], ["Si", 0.7995, 0.0996, 0.3419], ["Si", 0.9053, 0.8008, 0.3426], ["Si", 0.001, 0.4997, 0.344], ["C", 0.15, 0.05, 0.3094], ["C", 0.45, 0.15, 0.3094], ["C", 0.35, 0.45, 0.3094], ["C", 0.65, 0.55, 0.3094], ["C", 0.55, 0.85, 0.3094], ["C", 0.85, 0.95, 0.3094], ["C", 0.75, 0.25, 0.3094], ["C", 0.05, 0.35, 0.3094], ["C", 0.95, 0.65, 0.3094], ["C", 0.25, 0.75, 0.3094], ["Si", 0.0, 0.0, 0.275], ["Si", 0.3, 0.1, 0.275], ["Si", 0.2, 0.4, 0.275], ["Si", 0.5, 0.5, 0.275], ["Si", 0.4, 0.8, 0.275], ["Si", 0.7, 0.9, 0.275], ["Si", 0.6, 0.2, 0.275], ["Si", 0.9, 0.3, 0.275], ["Si", 0.8, 0.6, 0.275], ["Si", 0.1, 0.7, 0.275], ["C", 0.25, 0.25, 0.2407], ["C", 0.35, 0.95, 0.2407], ["C", 0.45, 0.65, 0.2407], ["C", 0.55, 0.35, 0.2407], ["C", 0.65, 0.05, 0.2407], ["C", 0.75, 0.75, 0.2407], ["C", 0.85, 0.45, 0.2407], ["C", 0.95, 0.15, 0.2407], ["C", 0.05, 0.85, 0.2407], ["C", 0.15, 0.55, 0.2407], ["Si", 0.1, 0.2, 0.2063], ["Si", 0.2, 0.9, 0.2063], ["Si", 0.3, 0.6, 0.2063], ["Si", 0.4, 0.3, 0.2063], ["Si", 0.5, 1.0, 0.2063], ["Si", 0.6, 0.7, 0.2063], ["Si", 0.7, 0.4, 0.2063], ["Si", 0.8, 0.1, 0.2063], ["Si", 0.9, 0.8, 0.2063], ["Si", 1.0, 0.5, 0.2063], ["C", 0.15, 0.05, 0.1719], ["C", 0.45, 0.15, 0.1719], ["C", 0.35, 0.45, 0.1719], ["C", 0.65, 0.55, 0.1719], ["C", 0.55, 0.85, 0.1719], ["C", 0.85, 0.95, 0.1719], ["C", 0.75, 0.25, 0.1719], ["C", 0.05, 0.35, 0.1719], ["C", 0.95, 0.65, 0.1719], ["C", 0.25, 0.75, 0.1719], ["Si", 0.0, 0.0, 0.1375], ["Si", 0.3, 0.1, 0.1375], ["Si", 0.2, 0.4, 0.1375], ["Si", 0.5, 0.5, 0.1375], ["Si", 0.4, 0.8, 0.1375], ["Si", 0.7, 0.9, 0.1375], ["Si", 0.6, 0.2, 0.1375], ["Si", 0.9, 0.3, 0.1375], ["Si", 0.8, 0.6, 0.1375], ["Si", 0.1, 0.7, 0.1375], ["C", 0.25, 0.25, 0.1031], ["C", 0.35, 0.95, 0.1031], ["C", 0.45, 0.65, 0.1031], ["C", 0.55, 0.35, 0.1031], ["C", 0.65, 0.05, 0.1031], ["C", 0.75, 0.75, 0.1031], ["C", 0.85, 0.45, 0.1031], ["C", 0.95, 0.15, 0.1031], ["C", 0.05, 0.85, 0.1031], ["C", 0.15, 0.55, 0.1031], ["Si", 0.0963, 0.1994, 0.0666], ["Si", 0.2029, 0.9026, 0.0661], ["Si", 0.3036, 0.6004, 0.0699], ["Si", 0.3991, 0.2965, 0.0697], ["Si", 0.4979, 0.9968, 0.0658], ["Si", 0.5989, 0.703, 0.0679], ["Si", 0.7018, 0.397, 0.0698], ["Si", 0.802, 0.1003, 0.0685], ["Si", 0.8997, 0.8013, 0.0704], ["Si", 0.9983, 0.5005, 0.0702], ["C", 0.1442, 0.0526, 0.0271], ["C", 0.4431, 0.1508, 0.0332], ["C", 0.3507, 0.4483, 0.0373], ["C", 0.6506, 0.5471, 0.0369], ["C", 0.5544, 0.8481, 0.0286], ["C", 0.852, 0.9475, 0.0366], ["C", 0.7517, 0.2509, 0.0334], ["C", 0.0437, 0.3557, 0.0348], ["C", 0.9508, 0.6517, 0.0367], ["C", 0.2625, 0.7479, 0.0337], ["Si", 0.9885, 0.9689, 0.996], ["Si", 0.2917, 0.1308, 0.9937], ["Si", 0.1958, 0.4112, 0.005], ["Si", 0.506, 0.4805, 0.005], ["Si", 0.4141, 0.7707, 0.9932], ["Si", 0.721, 0.9112, 0.9948], ["Si", 0.5974, 0.1971, 0.0019], ["Si", 0.8947, 0.321, 0.9975], ["Si", 0.7964, 0.6051, 0.0048], ["Si", 0.1088, 0.6924, 0.006], ["O", 0.8423, 0.2268, 0.7522], ["O", 0.0733, 0.7381, 0.8137], ["O", 0.3654, 0.9051, 0.7166], ["La", 0.4831, 0.0964, 0.6759], ["O", 0.6526, 0.46, 0.777], ["O", 0.8166, 0.6185, 0.859], ["O", 0.1094, 0.5865, 0.8902], ["La", 0.291, 0.8019, 0.782], ["O", 0.1949, 0.7431, 0.5609], ["La", 0.4521, 0.4944, 0.6076], ["O", 0.4479, 0.1508, 0.4361], ["O", 0.9568, 0.2552, 0.8422], ["O", 0.9731, 0.9298, 0.8798], ["La", 0.1904, 0.2029, 0.611], ["O", 0.9723, 0.5943, 0.6561], ["O", 0.2419, 0.4129, 0.5595], ["O", 0.4906, 0.6697, 0.5504], ["O", 0.738, 0.2473, 0.4348], ["O", 0.1541, 0.554, 0.9785], ["O", 0.3962, 0.2903, 0.6416], ["O", 0.5521, 0.343, 0.9772], ["La", 0.8907, 0.1788, 0.6751], ["O", 0.8623, 0.9534, 0.4351], ["O", 0.7345, 0.6854, 0.6884], ["O", 0.2257, 0.3869, 0.4644], ["O", 0.5158, 0.1708, 0.7504], ["O", 0.182, 0.3746, 0.7782], ["O", 0.9011, 0.1161, 0.5278], ["La", 0.8523, 0.1336, 0.894], ["O", 0.5437, 0.0865, 0.5472], ["O", 0.0668, 0.8242, 0.9768], ["Al", 0.7959, 0.5404, 0.6602], ["O", 0.1223, 0.7428, 0.7281], ["O", 0.3129, 0.0078, 0.6291], ["La", 0.788, 0.8524, 0.6303], ["La", 0.413, 0.9872, 0.8877], ["O", 0.3359, 0.0695, 0.9497], ["La", 0.6841, 0.0577, 0.7881], ["O", 0.1264, 0.7365, 0.4652], ["O", 0.7629, 0.3952, 0.6905], ["O", 0.1483, 0.0558, 0.436], ["Al", 0.7882, 0.401, 0.7456], ["O", 0.197, 0.9984, 0.821], ["O", 0.6402, 0.821, 0.7723], ["O", 0.6741, 0.5592, 0.4361], ["La", 0.0344, 0.9119, 0.5399], ["O", 0.9325, 0.2267, 0.9586], ["O", 0.8678, 0.9628, 0.9581], ["O", 0.9275, 0.5155, 0.7554], ["O", 0.6263, 0.0662, 0.8615], ["La", 0.2976, 0.6146, 0.504], ["O", 0.8447, 0.4735, 0.9762], ["La", 0.6145, 0.6442, 0.8237], ["O", 0.8935, 0.4354, 0.5361], ["O", 0.5921, 0.8626, 0.4365], ["La", 0.0321, 0.5556, 0.5875], ["O", 0.0081, 0.338, 0.4347], ["O", 0.1209, 0.1442, 0.6959], ["O", 0.5486, 0.8495, 0.6359], ["O", 0.2178, 0.1114, 0.5391], ["O", 0.7526, 0.7413, 0.9756], ["La", 0.4252, 0.371, 0.7836], ["O", 0.7049, 0.0975, 0.6365], ["O", 0.3735, 0.5903, 0.753], ["La", 0.8831, 0.7641, 0.7459], ["La", 0.0118, 0.4895, 0.828], ["O", 0.4616, 0.4677, 0.4627], ["Al", 0.0399, 0.9061, 0.8298], ["La", 0.4994, 0.7182, 0.6982], ["La", 0.4167, 0.2466, 0.5138], ["La", 0.4213, 0.8958, 0.5734], ["O", 0.7072, 0.538, 0.6118], ["O", 0.9002, 0.9297, 0.6933], ["O", 0.4616, 0.6093, 0.9755], ["La", 0.1597, 0.5226, 0.7108], ["O", 0.2411, 0.2847, 0.9759], ["O", 0.3822, 0.8163, 0.9453], ["O", 0.5756, 0.3797, 0.5474], ["O", 0.6404, 0.0573, 0.9749], ["O", 0.8724, 0.7403, 0.5623], ["La", 0.7066, 0.5854, 0.5303], ["La", 0.3351, 0.6008, 0.901], ["O", 0.3152, 0.6058, 0.6594], ["O", 0.9192, 0.9694, 0.7929], ["La", 0.0696, 0.1653, 0.775], ["O", 0.4171, 0.7766, 0.8543], ["La", 0.7431, 0.2214, 0.5719], ["O", 0.9753, 0.3086, 0.615], ["O", 0.9245, 0.639, 0.435], ["La", 0.9302, 0.7245, 0.9112], ["O", 0.4448, 0.4815, 0.8495], ["La", 0.0498, 0.2801, 0.5111], ["O", 0.0086, 0.9798, 0.6107], ["O", 0.3723, 0.7965, 0.4641], ["La", 0.1465, 0.9016, 0.672]]}, "definitions": "The barrier for holes is the channel's valence edge less the insulator's, and that for electrons is the insulator's conduction edge less the channel's. By our own rule, the glass's valence edge passes over one filled level for every 20 anions, which in oxides usually puts it 0.2 to 0.7 eV under the highest, and with nitrogen can put it further. Its conduction edge passes over up to as many empty levels that are spread over fewer than ten atoms.", "run_times": ["r²SCAN and HSE06 on the channel's crystal in our DFT code (8 atoms): 9 s on 16 vCPUs (AMD EPYC).", "melt, quench and vibrations of the glass with PET-MAD, 6 runs (95 atoms): 807 to 944 s each on 4 vCPUs (Intel Xeon).", "r²SCAN relaxation of the glass in our DFT code, 6 runs (95 atoms): 131 to 1,472 s each on 16 vCPUs (AMD EPYC, Intel Xeon).", "levels of the glass in our DFT code, once with HSE06 and twice with dielectric-dependent PBE0, 6 runs (95 atoms): 270 to 1,296 s each on 16 vCPUs (AMD EPYC, Intel Xeon).", "melt and quench of the insulator on the channel with PET-MAD, 10 runs (225 atoms): 466 to 1,820 s each on 16 vCPUs (AMD EPYC, Intel Xeon).", "r²SCAN relaxation of the stack in our DFT code, 10 runs (225 atoms): 111 to 300 s each on 16 vCPUs (AMD EPYC, Intel Xeon)."]}